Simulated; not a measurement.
{"formula": "RbKTl2Br4", "space_group": "P2/m", "property": "electric field gradients and quadrupole couplings", "method": {"name": "r²SCAN+rVV10", "program": "dft", "known_error": "In our tests on 74 crystals, 83 quadrupole couplings of various elements lay typically 10% from the measured ones, and within 25% four times in five, though small ones can be far off."}, "notes": ["The gradients are for atoms at rest. Vzz is the tensor's principal value of largest size. A coupling is the size of eQVzz/h, for the isotope's tabulated quadrupole moment Q (Stone, IAEA, INDC(NDS)-0833, 2021). A site's number counts its element's sites in the structure's order.", "Spin–orbit coupling is left out, which can move the gradients at and beside Tl. In our tests it moved some heavy elements' by next to nothing, and Bi's in Bi₂Se₃ by over half.", "We haven't compared a gradient at Tl1 and Tl2 with measurement, so the known error doesn't cover it.", "The remaining notes are on the crystal's structure and ground state.", "Without spin–orbit coupling, the gap in r²SCAN+rVV10 of a halide of Tl or Pb is typically about 10% too narrow.", "With spin–orbit coupling a gap in r²SCAN+rVV10 is usually too narrow, so it needn't be nearer the real one than the gap without."], "caution": "Some of these results are doubtful; see the notes after them.", "values": {"sites": {"Rb": {"Vzz_1e21_V_per_m2": -0.39, "asymmetry": 0.96, "isotope": "87Rb", "quadrupole_coupling_size_MHz": 1.26, "highest_NQR_line_MHz": 0.72}, "K": {"Vzz_1e21_V_per_m2": 0.186, "asymmetry": 0.83, "isotope": "39K", "quadrupole_coupling_size_MHz": 0.271, "highest_NQR_line_MHz": 0.15}, "Tl1": {"Vzz_1e21_V_per_m2": -0.58, "asymmetry": 0.29}, "Tl2": {"Vzz_1e21_V_per_m2": 0.65, "asymmetry": 0.02}, "Br1": {"Vzz_1e21_V_per_m2": -1.28, "asymmetry": 0.5, "Vzz_axis": "along its bonds to Rb and Tl", "isotope": "79Br", "quadrupole_coupling_size_MHz": 9.58, "highest_NQR_line_MHz": 4.98}, "Br2": {"Vzz_1e21_V_per_m2": 1.29, "asymmetry": 0.23, "Vzz_axis": "along its bonds to K and Tl", "isotope": "79Br", "quadrupole_coupling_size_MHz": 9.64, "highest_NQR_line_MHz": 4.86}}}, "structure": {"cell": {"a": 8.176, "b": 4.695, "c": 8.141, "beta": 109.34}, "sites": [["Rb", "1a", 0, 0, 0], ["K", "1f", 0, 0.5, 0.5], ["Tl", "1e", 0.5, 0.5, 0], ["Tl", "1g", 0.5, 0, 0.5], ["Br", "2m", 0.2479, 0, 0.7438], ["Br", "2n", 0.252, 0.5, 0.2564]], "relaxed_in": "r²SCAN+rVV10", "starting_structure": "a calculated one from the Alexandria database"}, "ground_state": {"method": "r²SCAN+rVV10", "program": "dft", "energy_above_hull_meV_per_atom": 24, "magnetic_order": "none"}, "notes_on_the_results": {"notes": ["By Löwdin's projections, Br1's p orbital along the axis of Vzz holds 1.86 electrons, and the two across it 1.86 each on average; Br2's p orbital along the axis of Vzz holds 1.86 electrons, and the two across it 1.86 each on average. These counts move charge from anions to cations, so they compare only between sites with like neighbours, and to about 0.03 electron. In our tests an imbalance of under 0.2 electron followed the gradient poorly.", "Where the asymmetry is near 1, Vzz's sign and axis say little."]}, "run_times": {"this_property": ["r²SCAN+rVV10 single point with electric field gradients (8 atoms, 120 k-points): 11 s on 4 vCPUs (AMD EPYC).", "r²SCAN+rVV10 single point (8 atoms, 120 k-points): 14 s on 4 vCPUs (AMD EPYC).", "Together these used 1.7 vCPU-minutes."]}}